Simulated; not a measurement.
{"step": "Ti(NH)Br2* → Ti(HBr)NBr*", "face": "TiN(100)", "about": "Part of a network of reactions for the thermal atomic layer deposition of TiN on itself. The slab was cut from the crystal at rev-vdW-DF2's lattice (a = 4.230 Å), and is 6.4 Å thick, with its lowest 50% of atoms held and N and Ti outermost. In rev-vdW-DF2 it had the lowest surface energy of 6 endings with the film's own formula, of 6 low-index faces that aren't polar, each in its smallest cell. In rev-vdW-DF2's tests of this slab with Cl, CO and an adatom, a finer k-mesh than the energies' moved an energy of adsorption by up to 0.03 eV (1.4%), a wider cell (where the site was the same) by 0.010 eV (0.5%), and more held layers by 0.12 eV (6.2%), where the percentages are of those energies' mean size. Its low work function can bring the program's warning of density in the vacuum, but 7.5 Å more vacuum moved the energies of NH₃, NH₂ and Br by under 0.001 eV (0.1% of their binding). Vibrations are taken on a rigid slab, so by the reduced mass the stretch of a bond to one of its N, other than H's, can be a quarter or more too low.", "method": "Plane-wave PAW DFT in our DFT code. rev-vdW-DF2 made the structures and vibrations, from starts that learned potentials proposed, and r²SCAN+rVV10, optB88-vdW and RPBE are single points on those structures. optB88-vdW is close kin to rev-vdW-DF2, so their agreement shows little, and RPBE has no dispersion, so it binds large fragments too weakly. A star marks what is adsorbed. Each fragment is alone in its cell on a clean face, where a film that grows is crowded and rough. Energies are electronic, with no zero-point energy unless they say so. The slab is Ti48N48, with its lowest 48 atoms held, in a cell of 1.07 nm² by 25 Å, with a dipole correction. Its k-mesh is 2×2 shifted for structures and 3×3 for energies, which are extrapolated from a Gaussian smearing of 0.2 eV. Each energy had a search for lower electronic states. rev-vdW-DF2's also tested for a magnet, and the other methods have spin only where it found one. Wavenumbers are with the slab held still, so by the reduced mass the stretch of a bond to one of its atoms is too low, by up to about half where that atom is much the lighter. Reactants and products are each at their lowest found, and apart, from runs that aren't among those timed here. Atoms count as bonded within 1.22 times the sum of their covalent radii plus 0.1 Å, and hollows of different stacking aren't told apart.", "search": "The learned potential PET-MAD began 18 scans and 40 guesses with the bonds half made, and refined the lowest, which it also tried at 24 other places. Another learned potential climbed from 32 copies of the lowest tops. DFT tried 2 of the lowest paths, and a lower one may exist. Moves between sites and conformers are taken to be faster than the step. One calculator jumped between all these structures, which is the likely cause of any warning on its trajectory's energy.", "known_errors": ["Against 15 barriers of small molecules on Ru, Rh, Ir and NiAl, derived from measurements (three are those of functionals that match molecular beams, one of them RPBE), the mean absolute error was 0.41 eV (46% of the mean size) in rev-vdW-DF2, 0.50 (55%) in r²SCAN+rVV10, 0.35 (39%) in optB88-vdW and 0.16 (18%) in RPBE. On average rev-vdW-DF2 put the 7 from the gas 0.56 eV (77%) too low, the 5 splittings on the surface 0.29 eV (31%) too low and the 3 recombinations 0.28 eV (22%) too high. In rev-vdW-DF2, 29 differences between them of over 0.2 eV (0.87 on average) were 58% off, and 86% had the right sign. So rev-vdW-DF2 missed our pass mark (0.2 eV and 25%, with differences under 50% off and 85% right in sign). RPBE met it. Trends between faces are barely tested. No measured case had a halogen, a precursor or a large ligand, or was on Mo or a silicide.", "In all 26 whole reactions that were checked against tabulated enthalpies (of metal halides, carbonyls and RuO₄), all four methods put the way from the gaseous precursor to the film too far uphill, by a mean 1.6 to 1.9 eV a molecule (47% to 57% of the mean size). Their spread doesn't show this error, and how it's shared among the steps is unknown.", "A random 162 steps were searched again on PET-MAD alone, about three times as hard and from another seed. In rev-vdW-DF2 its top was over 0.1 eV lower (about 14% of a typical barrier) in 24, and that much higher in 11. Only 10 of the lower ones were converged saddles that lead to the products, and those were at most 0.5 eV lower.", "As a test of the program alone, VASP made r²SCAN+rVV10 single points on the same structures for 1099 steps of smaller fragments without spin. Its barriers differed from our DFT code's by a mean 0.004 eV (0.6% of their mean size), and by at most 0.03."], "outcome": "The top is a saddle that was converged on DFT's forces, with a negative curvature along its mode. DFT relaxations from its two sides gave the structures before and after it. Those could stop at 0.05 eV/Å, so either may be a shelf and no true minimum.", "top_above_the_reactants_eV": {"rev-vdW-DF2": 2.94, "r²SCAN+rVV10": 3.17, "optB88-vdW": 2.96, "RPBE": 2.95, "range": "0.23 eV, 8% of their mean size (0.23 eV without RPBE)"}, "reaction_energy_eV": {"rev-vdW-DF2": 2.79, "r²SCAN+rVV10": 3.01, "optB88-vdW": 2.8, "RPBE": 2.67, "range": "0.34 eV, 12% of their mean size (0.22 eV without RPBE)", "signs": "agree"}, "rates": {"about": "By transition-state theory, at kT/h over the highest in free energy of the top and the two sides, with no tunnelling, diffusion or count of equivalent paths. Where two fragments meet, a constant is per site, and is to be multiplied by both coverages. The adsorbate's atoms vibrate harmonically on a rigid slab, with imaginary modes and those under 50 cm⁻¹ raised to that, which understates the entropy of what is loosely bound.", "°C": [200, 300, 400], "forward": {"rev-vdW-DF2_zero_point_change_to_the_top_eV": -0.12, "rev-vdW-DF2_prefactor_over_the_top_at_300_°C_per_s": "1.8e+13", "log10_rate_constant_per_s": {"rev-vdW-DF2": [-16.8, -11.5, -7.8], "r²SCAN+rVV10": [-19.2, -13.5, -9.5], "optB88-vdW": [-17.0, -11.7, -7.9], "RPBE": [-16.9, -11.6, -7.9], "range": [2.4, 2.0, 1.7], "range_without_RPBE": [2.4, 2.0, 1.7]}}, "backward": {"rev-vdW-DF2_zero_point_change_to_the_top_eV": 0.0, "rev-vdW-DF2_prefactor_over_the_top_at_300_°C_per_s": "9.8e+12", "log10_rate_constant_per_s": {"rev-vdW-DF2": [11.5, 11.8, 12.0], "r²SCAN+rVV10": [11.4, 11.7, 11.9], "optB88-vdW": [11.3, 11.6, 11.8], "RPBE": [10.0, 10.6, 10.9], "range": [1.5, 1.2, 1.1], "range_without_RPBE": [0.2, 0.2, 0.2]}}}, "in_rev-vdW-DF2": {"apart": {"Ti(NH)Br2*": "Ti to 1 N and 4 Ti; Br to 1 Ti (×2); N to 1 Ti", "Ti(HBr)NBr*": "Ti to 1 N and 4 Ti; Br to 1 Ti; N to 1 Ti"}, "along_the_path": {"before": {"eV_against_the_top_on_the_structures_mesh": -2.92, "parting_N4–H5_Å": 1.02, "forming_Br3–H5_Å": 3.94, "bonded": "Ti to 1 N and 4 Ti; Br to 1 Ti (×2); N to 1 Ti"}, "top": {"eV_against_the_top_on_the_structures_mesh": 0.0, "parting_N4–H5_Å": 2.67, "forming_Br3–H5_Å": 1.47, "bonded": "Ti to 1 N and 4 Ti; Br to 1 Ti (×2); N to 1 Ti"}, "after": {"eV_against_the_top_on_the_structures_mesh": -0.12, "parting_N4–H5_Å": 4.2, "forming_Br3–H5_Å": 1.55, "bonded": "Ti to 1 N and 4 Ti; Br to 1 Ti; N to 1 Ti"}}, "at_the_top": {"bonds_to_the_slab_Å": {"Ti1–N(s)": [1.98], "Ti1–Ti(s)": [2.76, 3.02, 3.17, 3.28], "Br2–Ti(s)": [2.84], "Br3–Ti(s)": [3.13], "N4–Ti(s)": [1.94]}, "own_bonds_Å": {"Ti1–Br2": 2.49, "Ti1–Br3": 2.7, "Ti1–N4": 1.71, "Br3–H5": 1.47}, "bader_charge_e": -0.31, "bader_charges_e": {"Ti1": 1.55, "Br2": -0.66, "Br3": -0.2, "N4": -1.18, "H5": 0.18}, "work_function_eV": {"clean": 3.17, "with_it": 3.38}, "d_band_centre_of_the_bonded_atoms_when_clean_eV": 0.79, "largest_move_of_a_slab_atom_Å": 0.29, "wavenumbers_cm-1": "339i 33 41 48 64 86 122 180 215 241 288 321 518 838 2015", "structure_Å": "Ti1 0.00 0.00 2.06; Br2 2.39 -0.04 2.75; Br3 -2.39 -0.85 3.00; N4 -0.47 1.65 2.05; H5 -2.58 0.58 3.29; Ti(s) -2.19 -0.68 -0.12; Ti(s) 0.39 -2.40 -0.14; Ti(s) 2.13 0.17 -0.07; Ti(s) -0.47 1.91 0.13; N(s) -0.03 -0.26 0.10"}}, "run_times": ["a search for a fragment's poses with the learned potential PET-MAD (101 atoms): 637 s on 16 vCPUs (Intel Xeon).", "a search for a step's saddles with the learned potential PET-MAD (101 atoms): 1,976 s on 16 vCPUs (Intel Xeon).", "rev-vdW-DF2 search for a saddle and its ends in our DFT code, with the learned potential PET-MAD choosing the steps, 2 runs (101 atoms): 1,168 to 6,726 s each on 16 vCPUs (Intel Xeon).", "rev-vdW-DF2 relaxation of a slab in our DFT code (96 atoms): 72 s on 16 vCPUs (Intel Xeon).", "rev-vdW-DF2 single point on a slab in our DFT code, with a search for lower electronic states, 2 runs (96 atoms): 53 to 339 s each on 16 vCPUs (AMD EPYC, Intel Xeon).", "r²SCAN+rVV10 single point on a slab in our DFT code, with a search for lower electronic states, 2 runs (96 to 101 atoms): 141 to 174 s each on 16 vCPUs (AMD EPYC).", "optB88-vdW single point on a slab in our DFT code, with a search for lower electronic states, 2 runs (96 to 101 atoms): 53 to 189 s each on 16 vCPUs (AMD EPYC, Intel Xeon).", "RPBE single point on a slab in our DFT code, with a search for lower electronic states, 2 runs (96 to 101 atoms): 47 to 125 s each on 16 vCPUs (AMD EPYC, Intel Xeon).", "searches for saddles and their ends with a learned potential, and not DFT (101 atoms): 22 s on one shared H100.", "rev-vdW-DF2 single point on a slab in our DFT code, with a search for lower electronic states (101 atoms): 294 s on 32 vCPUs (Intel Xeon).", "rev-vdW-DF2 force constants of an adsorbate by finite differences in our DFT code (101 atoms): 2,358 s on 16 vCPUs (Intel Xeon)."]}